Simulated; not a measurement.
{"formula": "TaH", "space_group": "Cccm", "property": "electric field gradients and quadrupole couplings", "method": {"name": "r²SCAN", "program": "dft", "known_error": "In our tests on 74 crystals, 83 quadrupole couplings of various elements lay typically 10% from the measured ones, and within 25% four times in five, though small ones can be far off."}, "notes": ["The gradients are for atoms at rest. Vzz is the tensor's principal value of largest size. A coupling is the size of eQVzz/h, for the isotope's tabulated quadrupole moment Q (Stone, IAEA, INDC(NDS)-0833, 2021).", "Spin–orbit coupling is left out, which can move the gradients at and beside Ta. In our tests it moved some heavy elements' by next to nothing, and Bi's in Bi₂Se₃ by over half.", "Our tests had no ²H."], "caution": "Some of these results are doubtful; see the notes after them.", "values": {"sites": {"Ta": {"Vzz_1e21_V_per_m2": 4.67, "asymmetry": 0.43, "isotope": "181Ta", "quadrupole_coupling_size_MHz": 358, "highest_NQR_line_MHz": 75.3}, "H": {"Vzz_1e21_V_per_m2": -0.4, "asymmetry": 0.2, "Vzz_axis": "along a", "isotope": "2H", "quadrupole_coupling_size_MHz": 0.028, "highest_NQR_line_MHz": 0.022}}}, "structure": {"cell": {"a": 3.509, "b": 4.793, "c": 4.851}, "sites": [["Ta", "4e", 0.25, 0.25, 0], ["H", "4a", 0, 0, 0.25]], "relaxed_in": "r²SCAN", "starting_structure": "a calculated one from the Materials Cloud three-dimensional crystals database, as copied in the data set Massive Atomic Diversity"}, "ground_state": {"method": "r²SCAN", "program": "dft", "energy_above_hull_meV_per_atom": 0, "magnetic_order": "none"}, "notes_on_the_results": {"notes": ["At Ta, a coarser mesh of k-points may change the gradient by up to a quarter, or by 0.04 × 10²¹ V/m² where it is small."]}, "run_times": {"this_property": ["r²SCAN single point with electric field gradients, 2 runs (4 atoms): 6 s (9,522 k-points) and 14 s (24,576 k-points) on 16 vCPUs (AMD EPYC)."]}}